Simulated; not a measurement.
{"formula": "MgFe2Al10", "space_group": "Cmcm", "property": "orbital make-up of the electronic states", "method": {"name": "r²SCAN, with Löwdin's projections of the states", "program": "our DFT code", "known_error": "In our tests on 61 crystals, our DFT code and VASP agreed within 0.05 eV on a centre and 1 point on a share nine times in ten, but another choice of orbitals often changes a share by 10 to 60% of itself, and typically moves a centre by 0.1 eV, or by 0.3 for an early metal's d and 0.7 for a metal's p."}, "notes": ["Our DFT code projects the states on free atoms' orbitals, made orthogonal by Löwdin's method, and our own script averages over energy, so counts and shares are approximate.", "A shell's centre is the mean energy of the middle 80% of its filled states, over all its element's atoms, and its marks are the means around their 10% and 90% points. Its count includes its share of the bonds, so a formally empty shell has one too.", "Energies are from the Fermi level, and states are counted down to −12 eV, or −17 for Al 3p. A shell may have gaps between its marks, so its centre is a mean and needn't be a level. Weight in a distant band can pull a mark far out, and the centre too.", "Densities of states are of both spins, and are converged to about 5%, except beside narrow peaks and in dips. Those at the Fermi level are averaged over about 0.1 eV, so beside a steep edge they take in its tail.", "The rest of the states lies in shells that aren't named, such as most elements' outer s, or in no orbital, as between the atoms. Most metals' empty p shells aren't projected on, so their neighbours' counts and shares take in part of that weight.", "The remaining notes are on the crystal's structure and ground state.", "r²SCAN puts the magnetic metals Cr, Fe and Co too low in energy beside many of their compounds, so one that has been made can seem unstable, most of all where that element is among its competing phases.", "r²SCAN can give a metal moments that are too large, or that the real one lacks, and can choose the wrong order."], "structure": {"cell": {"a": 8.895, "b": 10.054, "c": 8.824}, "sites": [["Mg", "4c", 0, 0.1304, 0.25], ["Fe", "8d", 0.25, 0.25, 0], ["Al", "8e", 0.2305, 0, 0], ["Al", "8f", 0, 0.1474, 0.5943], ["Al", "8f", 0, 0.3723, 0.0407], ["Al", "8g", 0.1541, 0.6277, 0.25], ["Al", "8g", 0.2214, 0.3591, 0.25]], "relaxed_in": "r²SCAN", "starting_structure": "a calculated one from the Alexandria database"}, "values": {"filled_shells": {"Fe 3d": {"electrons_per_atom": 7.1, "centre_eV": -1.83, "lower_mark_eV": -3.7, "upper_mark_eV": -0.5}, "Al 3p": {"electrons_per_atom": 2.3, "centre_eV": -4.11, "lower_mark_eV": -8.4, "upper_mark_eV": -0.9}}, "states_at_the_fermi_level_per_eV_per_atom": 0.26, "mean_states_per_eV_per_atom_in_ranges_from_the_fermi_level": {"−1.5 to 0 eV": 0.58, "−0.3 to 0 eV": 0.42, "0 to 0.3 eV": 0.29, "0 to 1.5 eV": 0.34}, "shares_at_the_fermi_level_percent": {"Al 3p": 44, "Fe 3d": 36, "the rest": 20}, "states_at_the_fermi_level_per_eV_per_atom_of_its_element": {"Fe 3d": 0.6, "Al 3p": 0.15}}, "ground_state": {"method": "r²SCAN", "program": "our DFT code", "energy_above_hull_meV_per_atom": 25, "magnetic_order": "antiferromagnetic"}, "notes_on_the_results": {"notes": ["Within 1.5 eV of the Fermi level the density of states, per eV and atom and averaged over about 0.1 eV, is highest (0.75) at the lower end of that range. Within 1.5 eV of the Fermi level it is lowest (0.24) at +0.05 eV."]}, "run_times": {"this_property": ["Our DFT code, r²SCAN single point with density of states (52 atoms, 4×4×4 k-mesh, 448-point k-mesh for the density of states, spin-polarised): 19 min on 16 vCPUs (AMD EPYC)."]}}